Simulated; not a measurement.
{"material": "W(110) on ScN(001) (rock salt structure)", "family": "metal films on covalent crystals", "design": {"metal": "W(110)", "substrate": "ScN(001)"}, "interface": "W(110) on ScN(001) (rock salt structure)", "metal_structure": "bcc", "model": "A clean film on a clean face, at 0 K. It is strained to a common cell with at least six of its atoms to a layer, and never to a smaller one or a multiple of that, even where the two lattices match, so it usually meets the face at many different sites. The work of adhesion is the work to part them, or twice the metal's surface energy if that is less. The contact angle follows from it by the Young–Dupré equation.", "method": "r²SCAN+rVV10 with PAW at 450 eV, in the DFT code. The learned potential PET-MAD searched for the face's reconstruction and the film's placing, and DFT relaxed the lowest that it found, with the ceramic's lower half held and the film's outer layers rigid. There is no dipole correction. Each material's crystal and surface energy, and an insulator's band edges, were calculated once beforehand, and aren't among this design's timed runs.", "check_against_measurements": {"summary": "This method failed its check. The work of adhesion was compared with published wetting, mostly read at second hand. Nearly all is of liquid drops, whose works were divided by 0.78, the median ratio of the liquids' measured tensions to the calculated surface energies. On 27 pairs, changes were 0.65 J/m² off, where 0.45 was allowed and predicting none gives 0.61, and the values were 0.7 J/m² too high on average, perhaps because the measured faces were oxidised. Changes of metal on one crystal were 0.44 off, against 0.70, and changes of crystal 0.92, against 0.36. The angle was not scored, and the height and the barrier are unchecked. Only six of the listed crystals were compared, and no film of Sb, Bi or a compound.", "properties": {}}, "warnings": ["A barrier below about 1 eV may be no barrier at all, since r²SCAN's Fermi level stops near its own conduction edge, which lies up to 0.8 eV below HSE06's."], "caution": "Some of these results are doubtful; see the notes after them.", "work_of_adhesion_J_per_m2": 2.38, "work_to_part_J_per_m2": 2.38, "work_to_part_before_sides_relax_J_per_m2": 3.36, "work_to_part_by_PET_MAD_J_per_m2": 2.03, "given_back_as_sides_relax_J_per_m2": {"film": 0.79, "ceramic": 0.2}, "contact_angle_degrees": 113, "metal_surface_energy_J_per_m2": 3.91, "ceramic_surface_energy_mean_of_both_faces_J_per_m2": 1.58, "first_layer_above_highest_ceramic_atom_angstrom": 2.28, "first_layer_to_nearest_ceramic_atom": {"W–Sc": {"least_angstrom": 2.7, "mean_angstrom": 2.85, "film_atoms": 7, "film_atoms_near_the_least": 7, "near_means_within_angstrom": 0.35}, "W–N": {"least_angstrom": 2.15, "mean_angstrom": 2.57, "film_atoms": 7, "film_atoms_near_the_least": 4, "near_means_within_angstrom": 0.35}}, "in_the_top_angstrom_of_a_cell_of_the_bare_face": "1 N and 1 Sc", "area_angstrom2": 50.4, "film_principal_strains": [0.0143, 0.0042], "angle_as_laid_between_film_shortest_in_plane_bond_and_face_shortest_repeat_degrees": 9.5, "k_mesh": [6, 2, 1], "electron_barrier_with_HSE06_edges_eV": -0.21, "ceramic_HSE06_gap_on_its_mesh_eV": 0.91, "barrier_range_over_the_middle_atoms_eV": 0.52, "barrier_definition": "The bulk's HSE06 conduction edge, lined up on the electrostatic potential at the slab's middle atoms, less the slab's r²SCAN+rVV10 Fermi level. The range is the span of those atoms' line-ups. That span is between single sites of a thin, relaxed slab, and isn't the mean's error. In 173 test designs the innermost atoms alone moved the mean by at most about 0.25 eV.", "bulk_HSE06_and_r2SCAN_edges_seconds_on_16_CPUs": 4, "crystals": ["ScN is indexed in Fm-3m, with a = 4.489 Å, as DFT relaxed it. It started from the Crystallography Open Database's entry 1539297, which PET-MAD relaxed first."], "structure_relaxed_by_PET_MAD": {"cell_angstrom": [[3.174, 3.174, 0.0], [-6.349, 9.523, 0.0], [0.0, 0.0, 26.789]], "elements": ["Sc", "Sc", "Sc", "Sc", "Sc", "N", "N", "N", "N", "N", "Sc", "Sc", "Sc", "Sc", "Sc", "N", "N", "N", "N", "N", "Sc", "Sc", "Sc", "Sc", "Sc", "N", "N", "N", "N", "N", "Sc", "Sc", "Sc", "Sc", "Sc", "N", "N", "N", "N", "N", "W", "W", "W", "W", "W", "W", "W", "W", "W", "W", "W", "W", "W", "W", "W", "W", "W", "W", "W", "W", "W", "W", "W", "W", "W", "W", "W", "W"], "positions_angstrom": [[-1.587, 7.936, 5.506], [-4.761, 7.936, 5.506], [-4.761, 11.11, 5.506], [1.587, 4.761, 5.506], [-1.587, 4.761, 5.506], [-3.174, 6.349, 5.5], [-3.174, 9.523, 5.5], [-0.0, 0.0, 5.5], [-0.0, 3.175, 5.5], [-0.0, 6.349, 5.5], [-3.174, 6.349, 7.69], [-3.174, 9.523, 7.69], [0.0, 0.0, 7.69], [-0.0, 3.174, 7.69], [-0.0, 6.349, 7.69], [-1.587, 7.936, 7.69], [-4.762, 7.936, 7.69], [1.587, 1.587, 7.69], [1.587, 4.762, 7.69], [-1.587, 4.762, 7.69], [-1.585, 7.936, 9.888], [-4.761, 7.938, 9.889], [1.586, 1.59, 9.948], [1.587, 4.763, 9.987], [-1.584, 4.761, 9.946], [-3.177, 6.353, 9.894], [-3.17, 9.521, 9.894], [0.009, -0.007, 9.945], [0.001, 3.176, 10.002], [-0.008, 6.358, 9.941], [-3.204, 6.383, 12.059], [-3.138, 9.491, 12.06], [-6.298, 9.476, 12.139], [0.002, 3.175, 12.272], [-0.044, 6.397, 12.133], [-1.605, 7.959, 12.166], [-4.735, 7.914, 12.167], [1.685, 1.494, 12.241], [1.582, 4.768, 12.188], [-1.677, 4.857, 12.24], [-0.555, 16.442, 14.8], [-3.156, 15.869, 15.028], [-2.582, 18.467, 14.786], [-5.207, 17.914, 14.389], [-4.895, 20.776, 14.299], [-7.783, 20.49, 14.3], [-1.115, 13.825, 14.398], [-2.456, 11.991, 16.752], [-1.98, 14.691, 16.933], [-1.574, 17.46, 16.978], [-4.34, 17.05, 16.926], [-3.865, 19.748, 16.745], [-6.575, 19.282, 16.662], [-6.096, 21.978, 16.664], [-0.441, 16.321, 19.053], [-3.162, 15.868, 19.053], [-2.709, 18.588, 19.053], [-5.43, 18.135, 19.053], [-4.976, 20.856, 19.053], [-7.697, 20.402, 19.053], [-0.895, 13.6, 19.053], [-2.482, 12.013, 21.289], [-2.029, 14.734, 21.289], [-1.575, 17.455, 21.289], [-4.296, 17.001, 21.289], [-3.842, 19.722, 21.289], [-6.563, 19.269, 21.289], [-6.11, 21.99, 21.289]]}, "structure_relaxed_by_DFT": {"cell_angstrom": [[3.174, 3.174, 0.0], [-6.349, 9.523, 0.0], [0.0, 0.0, 26.789]], "elements": ["Sc", "Sc", "Sc", "Sc", "Sc", "N", "N", "N", "N", "N", "Sc", "Sc", "Sc", "Sc", "Sc", "N", "N", "N", "N", "N", "Sc", "Sc", "Sc", "Sc", "Sc", "N", "N", "N", "N", "N", "Sc", "Sc", "Sc", "Sc", "Sc", "N", "N", "N", "N", "N", "W", "W", "W", "W", "W", "W", "W", "W", "W", "W", "W", "W", "W", "W", "W", "W", "W", "W", "W", "W", "W", "W", "W", "W", "W", "W", "W", "W"], "positions_angstrom": [[-1.587, 7.936, 5.506], [-4.761, 7.936, 5.506], [-4.761, 11.11, 5.506], [1.587, 4.761, 5.506], [-1.587, 4.761, 5.506], [-3.174, 6.349, 5.5], [-3.174, 9.523, 5.5], [-0.0, 0.0, 5.5], [-0.0, 3.175, 5.5], [-0.0, 6.349, 5.5], [-3.174, 6.349, 7.69], [-3.174, 9.523, 7.69], [0.0, 0.0, 7.69], [0.0, 3.174, 7.69], [0.0, 6.349, 7.69], [-1.587, 7.936, 7.69], [-4.762, 7.936, 7.69], [1.587, 1.587, 7.69], [1.587, 4.762, 7.69], [-1.587, 4.762, 7.69], [-1.586, 7.936, 9.889], [-4.76, 7.935, 9.889], [1.588, 1.587, 9.954], [1.588, 4.761, 9.97], [-1.586, 4.761, 9.951], [-3.178, 6.353, 9.902], [-3.167, 9.517, 9.902], [-0.0, 0.0, 9.96], [0.001, 3.174, 10.018], [0.003, 6.347, 9.958], [-3.205, 6.381, 12.052], [-3.138, 9.488, 12.054], [-6.281, 9.456, 12.134], [-0.002, 3.177, 12.263], [-0.062, 6.412, 12.133], [-1.617, 7.967, 12.176], [-4.725, 7.901, 12.177], [1.697, 1.479, 12.23], [1.585, 4.764, 12.282], [-1.691, 4.867, 12.233], [-0.57, 16.447, 14.744], [-3.165, 15.865, 14.96], [-2.586, 18.458, 14.738], [-5.25, 17.95, 14.413], [-4.908, 20.785, 14.316], [-7.775, 20.471, 14.317], [-1.084, 13.785, 14.416], [-2.464, 11.99, 16.731], [-1.991, 14.69, 16.879], [-1.578, 17.453, 16.928], [-4.339, 17.042, 16.877], [-3.867, 19.742, 16.732], [-6.572, 19.274, 16.656], [-6.107, 21.98, 16.656], [-0.444, 16.319, 19.016], [-3.164, 15.865, 19.016], [-2.711, 18.586, 19.016], [-5.432, 18.133, 19.016], [-4.978, 20.854, 19.016], [-7.699, 20.4, 19.016], [-0.897, 13.598, 19.016], [-2.484, 12.011, 21.251], [-2.031, 14.732, 21.251], [-1.577, 17.452, 21.251], [-4.298, 16.999, 21.251], [-3.845, 19.72, 21.251], [-6.566, 19.266, 21.251], [-6.112, 21.987, 21.251]]}, "notes_on_the_results": {"known_limit": "The size of a negative barrier is unsure. Such a value says only that this method finds no barrier, with r²SCAN+rVV10's Fermi level above even HSE06's bulk conduction edge. Electrons can then enter the ceramic and bend its bands over 1 to 3 nm, so the value depends on the depth at which it's read, which here is the middle of a thin slab. On TiO₂ and titanates, and less so on NaTaO₃ and WO₃, a negative value may come more from the line-up than from bending, as it depends on which atoms place the edge. Which atoms place the edge correctly wasn't established.", "warnings": ["With so narrow a gap in HSE06, the slab probably has next to none in r²SCAN, so the barrier means little."]}, "run_times": ["search of a film's placings with PET-MAD (68 atoms): 39 s on 16 vCPUs (Intel Xeon).", "r²SCAN+rVV10 relaxation of a slab, 5 runs (28 to 68 atoms): 53 to 297 s each on 16 vCPUs (AMD EPYC, Intel Xeon).", "r²SCAN+rVV10 levels of a slab (68 atoms): 61 s on 16 vCPUs (Intel Xeon)."]}